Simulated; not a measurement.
{"material": "AgTaO₃/NaNb₀.₇₅Sb₀.₂₅O₃ on NaNb₀.₇₅Sb₀.₂₅O₃(001)", "family": "junctions of perovskite oxides", "design": {"substrate": "NaNb0.75Sb0.25O3", "face": "001", "first": "AgTaO3", "second": "NaNb0.75Sb0.25O3"}, "junction": "AgTaO₃/NaNb₀.₇₅Sb₀.₂₅O₃ on NaNb₀.₇₅Sb₀.₂₅O₃(001)", "structure": "perovskite", "substrate": "NaNb₀.₇₅Sb₀.₂₅O₃", "face": "(001)", "method": {"program": "dft", "version": "0.2.0 for most permittivities and relaxations of superlattices", "settings": "PAW at 520 eV. Each layer is relaxed in r²SCAN as a strained bulk crystal. Its band edges are those of a dielectric-dependent hybrid, which is PBE0 with its share of exact exchange set once to the inverse of the layer's electronic permittivity in r²SCAN. r²SCAN adds the shifts from a finer k-mesh and from spin–orbit coupling. The potentials at the atoms of an r²SCAN superlattice line up the two layers, whose middles are held while the interfaces relax, and the barriers are the mean of its two interfaces'."}, "check_against_measurements": {"summary": "The barrier for holes was compared with five measured junctions (Schafranek et al., 2011; Treske et al., 2015; Baniecki et al., 2017; Kim et al., 2019; Hoffmann et al., 2026), which are too few for a verdict. Two of the five are photoemission values that their authors think 0.3 and 0.4 eV too small, and two more junctions were left out since laboratories disagree. Its mean error was 0.58 eV in a value, more than the measured values' mean size of 0.34 eV, and 0.43 eV in a change between two junctions, which beats predicting no change (0.73 eV) only through one of the five. Two barriers calculated as 1.1 eV were measured as 0.16 and 0.30 eV, and one calculated as −0.54 eV as 0.15 eV. HSE06, which hadn't been chosen beforehand, did better on the same five, with 0.37 eV in a value and 0.16 eV in a change. The barrier for electrons did worse than predicting no change, with a mean error of 1.2 eV on six junctions, whose values were derived from valence offsets and gaps, or from tunnelling fits that their authors call underestimates (Kim et al., 2017 and 2019; Cho et al., 2021). Alloys and the gaps are unchecked.", "properties": {"barrier for holes": {"bar": "missed, with too few cases, an error in a change of 0.43 eV, against a bar of 0.35 and 0.73 for predicting no change, and an error in a value of 0.58 eV, against a bar of 0.17", "least_change_taken_as_resolved": "0.75 eV"}}, "failed": {"barrier for electrons": "an error in a change of 0.83 eV, against a bar of 0.13 and 0.27 for predicting no change"}}, "warnings": "An alloy is one small ordered cell, the interfaces are undoped, and the atoms don't vibrate. Whether a layer could be grown, or would relax its strain, separate or take another structure, is untested. Each bulk layer keeps a centre of inversion, so a ferroelectric is calculated unpolarised. The superlattice's free planes can polarise. In five junctions with a titanate, barring their moves in the plane changed the r²SCAN line-up by up to 0.05 eV. Relaxed in the DFT code's r²SCAN, eleven alloys' lattice constants lay from 0.1% below to 0.8% above the interpolated ones, so an alloy's strains can be out by that much. Two B cations in equal amounts are in rock-salt order, whose gap may be far from a random alloy's. The layers share an AO plane at one interface and a BO₂ plane at the other, and the barriers are the mean of the two. Those planes leave no charge even where the cations' valences differ, so any electron gas is left out.", "definitions": "The barrier for electrons is the second layer's conduction edge less the first's, and that for holes is the first's valence edge less the second's. Of the four methods, the last is the result, and the only one that the check against measurements speaks of. The substrate only sets the lattice in the plane. Strain is positive under tension, against a lattice that in an alloy is interpolated linearly between calculated ones.", "barriers_from_the_first_layer_into_the_second_eV": {"r²SCAN": {"electrons": -0.36, "holes": 0.72}, "HSE06": {"electrons": -0.438, "holes": 0.631}, "dielectric-dependent hybrid": {"electrons": -0.335, "holes": 0.873}, "that hybrid with spin–orbit coupling": {"electrons": -0.323, "holes": 0.98}}, "calculated_alignment": "staggered (type II)", "layers": [{"material": "AgTaO₃", "is_an_ordered_model_of_an_alloy": false, "strains_along_the_cell_vectors_in_the_plane_percent": [-1.42, -1.42], "principal_strains_in_the_plane_percent": [-1.42, -1.42], "strain_along_the_growth_percent": 1.04, "mean_bonds_A": {"Ta–O": 1.982}, "mean_B_O_B_angles_degrees": {"in the plane": 157.4, "across the plane": 166.3}, "electronic_permittivity_r2scan": 5.95, "share_of_exact_exchange": 0.168, "orbitals_of_the_edges_r2scan": {"valence": {"O 2p": 0.425, "Ag 4d": 0.569}, "conduction": {"Ta 5d": 1.0}}, "gap_eV": {"r²SCAN": 2.254, "HSE06": 3.364, "dielectric-dependent hybrid": 3.357, "that hybrid with spin–orbit coupling": 3.234}, "structure_before_relaxing_A": {"symbols": ["O", "O", "O", "O", "O", "O", "O", "O", "O", "O", "O", "O", "Ta", "Ta", "Ta", "Ta", "Ag", "Ag", "Ag", "Ag"], "cell": [[5.475, 0.0, 0.0], [0.0, 5.475, 0.0], [0.0, 0.0, 7.921801]], "positions": [[1.231875, 1.505625, -0.198059], [3.969375, 1.231875, 0.198059], [1.505625, 4.243125, -0.198059], [4.243125, 3.969375, 0.198059], [0.273731, 0.0, 1.98045], [2.463769, 2.7375, 1.98045], [1.505625, 1.231875, 4.158959], [4.243125, 1.505625, 3.762842], [1.231875, 3.969375, 4.158959], [3.969375, 4.243125, 3.762842], [-0.273731, 0.0, 5.941351], [3.011231, 2.7375, 5.941351], [0.0, 0.0, 0.0], [2.7375, 2.7375, 0.0], [0.0, 0.0, 3.960901], [2.7375, 2.7375, 3.960901], [2.7375, 0.0, 1.98045], [0.0, 2.7375, 1.98045], [2.7375, 0.0, 5.941351], [0.0, 2.7375, 5.941351]]}, "structure_after_relaxing_A": {"symbols": ["O", "O", "O", "O", "O", "O", "O", "O", "O", "O", "O", "O", "Ta", "Ta", "Ta", "Ta", "Ag", "Ag", "Ag", "Ag"], "cell": [[5.475, 0.0, 0.0], [0.0, 5.475, 0.0], [0.0, 0.133511, 7.935289]], "positions": [[1.123111, 1.747073, 7.763281], [3.860611, 1.123937, 0.172008], [1.614389, 4.484573, 7.763281], [4.351889, 3.861437, 0.172008], [0.23813, 0.033378, 1.983822], [2.49937, 2.770878, 1.983822], [1.614389, 1.190693, 4.139652], [4.351889, 1.680318, 3.795637], [1.123111, 3.928193, 4.139652], [3.860611, 4.417818, 3.795637], [5.23687, 0.100133, 5.951467], [2.97563, 2.837633, 5.951467], [0.0, -0.0, -0.0], [2.7375, 2.7375, -0.0], [0.0, 0.066755, 3.967645], [2.7375, 2.804255, 3.967645], [2.71955, 0.033378, 1.983822], [0.01795, 2.770878, 1.983822], [2.75545, 0.100133, 5.951467], [-0.01795, 2.837633, 5.951467]]}}, {"material": "NaNb₀.₇₅Sb₀.₂₅O₃", "is_an_ordered_model_of_an_alloy": true, "strains_along_the_cell_vectors_in_the_plane_percent": [0.0, 0.0], "principal_strains_in_the_plane_percent": [0.0, 0.0], "strain_along_the_growth_percent": 0.2, "mean_bonds_A": {"Nb–O": 1.981, "Sb–O": 1.977}, "mean_B_O_B_angles_degrees": {"in the plane": 155.7, "across the plane": 156.9}, "electronic_permittivity_r2scan": 4.93, "share_of_exact_exchange": 0.203, "orbitals_of_the_edges_r2scan": {"valence": {"O 2p": 0.994}, "conduction": {"O 2p": 0.014, "Nb 4d": 0.983}}, "gap_eV": {"r²SCAN": 2.614, "HSE06": 3.557, "dielectric-dependent hybrid": 3.895, "that hybrid with spin–orbit coupling": 3.892}, "structure_before_relaxing_A": {"symbols": ["O", "O", "O", "O", "O", "O", "O", "O", "O", "O", "O", "O", "Nb", "Nb", "Nb", "Sb", "Na", "Na", "Na", "Na"], "cell": [[5.475, 0.0, 0.0], [0.0, 5.475, 0.0], [0.0, 0.0, 7.743]], "positions": [[1.231875, 1.505625, -0.19357], [3.969375, 1.231875, 0.19357], [1.505625, 4.243125, -0.19357], [4.243125, 3.969375, 0.19357], [0.273756, 0.0, 1.93575], [2.463744, 2.7375, 1.93575], [1.231875, 1.505625, 4.06507], [3.969375, 1.231875, 3.67793], [1.505625, 4.243125, 4.06507], [4.243125, 3.969375, 3.67793], [-0.273756, 0.0, 5.80725], [3.011256, 2.7375, 5.80725], [0.0, 0.0, 0.0], [2.7375, 2.7375, 0.0], [0.0, 0.0, 3.8715], [2.7375, 2.7375, 3.8715], [2.7375, 0.0, 1.93575], [0.0, 2.7375, 1.93575], [2.7375, 0.0, 5.80725], [0.0, 2.7375, 5.80725]]}, "structure_after_relaxing_A": {"symbols": ["O", "O", "O", "O", "O", "O", "O", "O", "O", "O", "O", "O", "Nb", "Nb", "Nb", "Sb", "Na", "Na", "Na", "Na"], "cell": [[5.475, 0.0, 0.0], [0.0, 5.475, 0.0], [-0.000259, 0.006294, 7.758681]], "positions": [[1.142724, 1.598896, 7.491496], [3.880801, 1.147465, 0.2742], [1.59394, 4.333828, 7.484481], [4.332016, 3.882398, 0.267185], [0.378588, 0.075103, 1.940597], [2.340532, 2.826395, 1.943155], [1.16055, 1.581019, 4.170464], [3.893435, 1.166667, 3.585598], [1.581306, 4.314627, 4.173082], [4.31419, 3.900275, 3.588217], [5.096153, -0.068809, 5.818084], [3.134209, 2.654899, 5.815525], [-0.0, -0.0, 0.0], [2.7375, 2.7375, 0.0], [-0.00013, 0.003147, 3.87934], [2.73737, 2.740647, 3.87934], [2.755839, -0.141948, 1.936609], [-0.023045, 2.594259, 1.934458], [2.718902, 0.148242, 5.822072], [0.022786, 2.887035, 5.824222]]}}], "superlattice": {"thicknesses_A": {"AgTaO₃": 21.8, "NaNb₀.₇₅Sb₀.₂₅O₃": 25.2}, "atoms_held": [1, 3, 6, 8, 11, 14, 17, 20, 23, 26, 29, 31, 34, 36, 39, 42, 45, 48, 51, 53, 56, 59, 63, 66, 70, 73, 76, 79, 82, 85, 89, 92, 95, 98, 102, 105, 108, 111, 115, 118], "structure_before_relaxing_A": {"symbols": ["O", "O", "O", "O", "O", "O", "O", "O", "O", "O", "O", "O", "O", "O", "O", "O", "O", "O", "O", "O", "O", "O", "O", "O", "O", "O", "O", "O", "O", "O", "O", "O", "O", "Ta", "Ta", "Ta", "Ta", "Ta", "Ta", "Ta", "Ta", "Ta", "Ta", "Ta", "Ag", "Ag", "Ag", "Ag", "Ag", "Ag", "Ag", "Ag", "Ag", "Ag", "Ag", "O", "O", "O", "O", "O", "O", "O", "O", "O", "O", "O", "O", "O", "O", "O", "O", "O", "O", "O", "O", "O", "O", "O", "O", "O", "O", "O", "O", "O", "O", "O", "O", "O", "O", "O", "O", "O", "O", "O", "Nb", "Nb", "Nb", "Nb", "Nb", "Nb", "Nb", "Nb", "Nb", "Nb", "Sb", "Sb", "Sb", "Na", "Na", "Na", "Na", "Na", "Na", "Na", "Na", "Na", "Na", "Na", "Na", "Na"], "cell": [[5.475, 0.0, 0.0], [0.0, 5.475, 0.0], [-0.000842, 0.387611, 47.037758]], "positions": [[1.122269, 2.001173, 46.86575], [1.123111, 1.747073, 7.763281], [1.123111, 1.880584, 15.69857], [3.860611, 1.257448, 8.107297], [3.860611, 1.390959, 16.042586], [1.613547, 4.738673, 46.86575], [1.614389, 4.484573, 7.763281], [1.614389, 4.618084, 15.69857], [4.351889, 3.994948, 8.107297], [4.351889, 4.128459, 16.042586], [0.23813, 0.033378, 1.983822], [0.23813, 0.166889, 9.919111], [0.23813, 0.3004, 17.8544], [2.49937, 2.770878, 1.983822], [2.49937, 2.904389, 9.919111], [2.49937, 3.0379, 17.8544], [1.614389, 1.190693, 4.139652], [1.614389, 1.324204, 12.074941], [1.614389, 1.457715, 20.01023], [4.351889, 1.680318, 3.795637], [4.351889, 1.813829, 11.730926], [4.351889, 1.94734, 19.666215], [1.123111, 3.928193, 4.139652], [1.123111, 4.061704, 12.074941], [1.123111, 4.195215, 20.01023], [3.860611, 4.417818, 3.795637], [3.860611, 4.551329, 11.730926], [3.860611, 4.68484, 19.666215], [5.23687, 0.100133, 5.951467], [5.23687, 0.233644, 13.886756], [2.97563, 2.837633, 5.951467], [2.97563, 2.971144, 13.886756], [2.97563, 3.104655, 21.822045], [-0.0, 0.0, -0.0], [-0.0, 0.133511, 7.935289], [-0.0, 0.267022, 15.870578], [2.7375, 2.871011, 7.935289], [2.7375, 3.004522, 15.870578], [-0.0, 0.066755, 3.967645], [-0.0, 0.200266, 11.902934], [-0.0, 0.333777, 19.838223], [2.7375, 2.804255, 3.967645], [2.7375, 2.937766, 11.902934], [2.7375, 3.071277, 19.838223], [2.71955, 0.033378, 1.983822], [2.71955, 0.166889, 9.919111], [2.71955, 0.3004, 17.8544], [0.01795, 2.770878, 1.983822], [0.01795, 2.904389, 9.919111], [0.01795, 3.0379, 17.8544], [2.75545, 0.100133, 5.951467], [2.75545, 0.233644, 13.886756], [5.45705, 2.837633, 5.951467], [5.45705, 2.971144, 13.886756], [5.45705, 3.104655, 21.822045], [1.142918, 1.961331, 23.49453], [1.142659, 1.967625, 31.253211], [1.1424, 1.973919, 39.011892], [3.880736, 1.516194, 24.035915], [3.880477, 1.522488, 31.794596], [3.880218, 1.528782, 39.553277], [3.880801, 1.147465, 0.2742], [1.594134, 4.696263, 23.487515], [1.593875, 4.702557, 31.246196], [1.593616, 4.708851, 39.004877], [4.331951, 4.251127, 24.0289], [4.331692, 4.257421, 31.787581], [4.331433, 4.263715, 39.546262], [4.332016, 3.882398, 0.267185], [0.378523, 0.443832, 25.702312], [0.378264, 0.450126, 33.460993], [0.378005, 0.45642, 41.219674], [2.340467, 3.195124, 25.70487], [2.340208, 3.201418, 33.463551], [2.339949, 3.207712, 41.222232], [1.160485, 1.949748, 27.932179], [1.160226, 1.956042, 35.69086], [1.159967, 1.962336, 43.449541], [3.89337, 1.535396, 27.347313], [3.893111, 1.54169, 35.105994], [3.892852, 1.547984, 42.864675], [1.581241, 4.683356, 27.934797], [1.580982, 4.68965, 35.693478], [1.580723, 4.695944, 43.452159], [4.314125, 4.269004, 27.349932], [4.313866, 4.275298, 35.108613], [4.313607, 4.281592, 42.867294], [5.096347, 0.293626, 21.821118], [5.096088, 0.29992, 29.579799], [5.095829, 5.781214, 37.33848], [5.09557, 5.787508, 45.097161], [3.134144, 3.023628, 29.57724], [3.133885, 3.029922, 37.335921], [3.133626, 3.036216, 45.094602], [-6.5e-05, 0.368729, 23.761715], [-0.000324, 0.375023, 31.520396], [-0.000583, 0.381317, 39.279077], [2.737435, 3.106229, 23.761715], [2.737176, 3.112523, 31.520396], [2.736917, 3.118817, 39.279077], [2.7375, 2.7375, 0.0], [-0.000195, 0.371876, 27.641055], [-0.000454, 0.37817, 35.399736], [-0.000713, 0.384464, 43.158417], [2.737305, 3.109376, 27.641055], [2.737046, 3.11567, 35.399736], [2.736787, 3.121964, 43.158417], [2.755774, 0.226781, 25.698324], [2.755515, 5.708075, 33.457005], [2.755256, 5.714369, 41.215686], [5.45189, 2.962988, 25.696173], [5.451631, 2.969282, 33.454854], [5.451372, 2.975576, 41.213535], [2.719096, 0.510677, 21.825106], [2.718837, 0.516971, 29.583787], [2.718578, 0.523265, 37.342468], [2.718319, 0.529559, 45.101149], [0.022721, 3.255764, 29.585937], [0.022462, 3.262058, 37.344618], [0.022203, 3.268352, 45.103299]]}, "structure_after_relaxing_A": {"symbols": ["O", "O", "O", "O", "O", "O", "O", "O", "O", "O", "O", "O", "O", "O", "O", "O", "O", "O", "O", "O", "O", "O", "O", "O", "O", "O", "O", "O", "O", "O", "O", "O", "O", "Ta", "Ta", "Ta", "Ta", "Ta", "Ta", "Ta", "Ta", "Ta", "Ta", "Ta", "Ag", "Ag", "Ag", "Ag", "Ag", "Ag", "Ag", "Ag", "Ag", "Ag", "Ag", "O", "O", "O", "O", "O", "O", "O", "O", "O", "O", "O", "O", "O", "O", "O", "O", "O", "O", "O", "O", "O", "O", "O", "O", "O", "O", "O", "O", "O", "O", "O", "O", "O", "O", "O", "O", "O", "O", "O", "Nb", "Nb", "Nb", "Nb", "Nb", "Nb", "Nb", "Nb", "Nb", "Nb", "Sb", "Sb", "Sb", "Na", "Na", "Na", "Na", "Na", "Na", "Na", "Na", "Na", "Na", "Na", "Na", "Na"], "cell": [[5.475, 0.0, 0.0], [0.0, 5.475, 0.0], [-0.000842, 0.387611, 47.037758]], "positions": [[1.141635, 1.955477, 46.769846], [1.123111, 1.747073, 7.763281], [1.123285, 1.87823, 15.69793], [3.860611, 1.257448, 8.107297], [3.863485, 1.393683, 16.053795], [1.580463, 4.691329, 46.763739], [1.614389, 4.484573, 7.763281], [1.6123, 4.615009, 15.685594], [4.351889, 3.994948, 8.107297], [4.347774, 4.129666, 16.044066], [0.27668, 0.018986, 1.989557], [0.23813, 0.166889, 9.919111], [0.25524, 0.276844, 17.851927], [2.457119, 2.780301, 1.981507], [2.49937, 2.904389, 9.919111], [2.478169, 3.045778, 17.851569], [1.607299, 1.194529, 4.151479], [1.614389, 1.324204, 12.074941], [1.614048, 1.461451, 20.045324], [4.342604, 1.66969, 3.772614], [4.351889, 1.813829, 11.730926], [4.349138, 1.940815, 19.629883], [1.126338, 3.929935, 4.160895], [1.123111, 4.061704, 12.074941], [1.157902, 4.225083, 20.06729], [3.864255, 4.409245, 3.783372], [3.860611, 4.551329, 11.730926], [3.853154, 4.692284, 19.680639], [5.229269, 0.104731, 5.951548], [5.23687, 0.233644, 13.886756], [2.982346, 2.836433, 5.950373], [2.97563, 2.971144, 13.886756], [3.028508, 3.083537, 21.803605], [-0.02508, 0.085347, 0.010213], [0.0, 0.133511, 7.935289], [0.001637, 0.267559, 15.871192], [2.7375, 2.871011, 7.935289], [2.737616, 3.006113, 15.867442], [0.000481, 0.055939, 3.969042], [0.0, 0.200266, 11.902934], [-0.001052, 0.325513, 19.837851], [2.737496, 2.795998, 3.966013], [2.7375, 2.937766, 11.902934], [2.734258, 3.052105, 19.830169], [2.707099, 0.034979, 1.981415], [2.71955, 0.166889, 9.919111], [2.721918, 0.297101, 17.859335], [0.031425, 2.764063, 1.977084], [0.01795, 2.904389, 9.919111], [0.02033, 3.044634, 17.858456], [2.755737, 0.09671, 5.949957], [2.75545, 0.233644, 13.886756], [5.453734, 2.831193, 5.951235], [5.45705, 2.971144, 13.886756], [5.437083, 3.0817, 21.804863], [1.100805, 2.02154, 23.549812], [1.142659, 1.967625, 31.253211], [1.142211, 1.972999, 39.01311], [3.856889, 1.518198, 24.018265], [3.880477, 1.522488, 31.794596], [3.876895, 1.526375, 39.553039], [3.828119, 1.083469, 0.202252], [1.659148, 4.776039, 23.543476], [1.593875, 4.702557, 31.246196], [1.592286, 4.708331, 39.005924], [4.34077, 4.271369, 24.039972], [4.331692, 4.257421, 31.787581], [4.33313, 4.261049, 39.545069], [4.374525, 3.821619, 0.195813], [0.363548, 0.46813, 25.69796], [0.378264, 0.450126, 33.460993], [0.371, 0.45724, 41.222788], [2.350423, 3.207542, 25.714071], [2.340208, 3.201418, 33.463551], [2.342073, 3.209318, 41.222116], [1.157573, 1.952923, 27.934975], [1.160226, 1.956042, 35.69086], [1.146597, 1.974696, 43.44386], [3.887622, 1.527393, 27.353069], [3.893111, 1.54169, 35.105994], [3.883557, 1.546011, 42.876182], [1.587563, 4.688377, 27.93088], [1.580982, 4.68965, 35.693478], [1.585201, 4.708583, 43.447478], [4.325072, 4.261318, 27.35279], [4.313866, 4.275298, 35.108613], [4.315258, 4.280885, 42.875914], [5.170461, 0.374865, 21.795855], [5.097246, 0.298688, 29.579817], [5.095829, 5.781214, 37.33848], [5.114599, 5.780792, 45.108782], [3.135129, 3.02515, 29.579121], [3.133885, 3.029922, 37.335921], [3.113251, 3.033987, 45.092897], [0.04691, 0.241082, 23.759904], [-0.000324, 0.375023, 31.520396], [-0.003579, 0.386808, 39.280353], [2.717159, 2.984375, 23.773955], [2.737176, 3.112523, 31.520396], [2.737267, 3.124582, 39.278242], [2.748709, 2.828806, -0.001274], [0.002296, 0.369431, 27.6416], [-0.000454, 0.37817, 35.399736], [-0.00428, 0.388685, 43.162829], [2.739667, 3.106981, 27.644513], [2.737046, 3.11567, 35.399736], [2.731725, 3.127082, 43.158449], [2.773743, 0.178254, 25.693811], [2.755515, 5.708075, 33.457005], [2.749458, 5.720088, 41.219815], [5.446229, 2.910839, 25.698974], [5.451631, 2.969282, 33.454854], [5.45123, 2.981286, 41.217144], [2.790021, 0.271084, 21.756264], [2.720537, 0.516564, 29.583864], [2.718578, 0.523265, 37.342468], [2.709991, 0.570446, 45.106342], [0.022933, 3.255574, 29.587082], [0.022462, 3.262058, 37.344618], [0.020192, 3.296773, 45.10455]]}}, "run_times": ["r²SCAN relaxation of a strained layer in the DFT code, 4 runs (20 atoms): 37 to 46 s each on 16 vCPUs (AMD EPYC, Intel Xeon).", "r²SCAN bands and permittivity of a strained layer in the DFT code, 2 runs (20 atoms): 121 to 142 s each on 16 vCPUs (Intel Xeon).", "r²SCAN, HSE06, dielectric-dependent hybrid and spin–orbit levels of a strained layer in the DFT code, 2 runs (20 atoms): 171 to 255 s each on 16 vCPUs (AMD EPYC, Intel Xeon).", "r²SCAN relaxation of the superlattice (120 atoms): 289 s on 16 vCPUs (Intel Xeon)."]}